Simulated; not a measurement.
{"formula": "Ag2ScInO4", "space_group": "P-3m1", "property": "point defect", "of": {"defect": "Fe on Sc's site"}, "method": {"name": "r²SCAN supercell at one k-point, searched from several starting structures in PBEsol, corrected for its size, and set against HSE06's band edges", "program": "VASP 6.6.1, with our DFT code for the band edges and the permittivity, and pydefect 0.10.1 for the correction", "known_error": "Twenty-nine levels of Ti to Cu, nearly all in tetrahedral semiconductors, were 0.2 eV from measured ones on average, but both in gaps of over 3.5 eV were 0.8 too high; formation energies were 0.5 eV off for Schottky and Frenkel pairs, nearly all in halides, and a like calculation of neutral oxygen vacancies was 0.8 eV off."}, "notes": ["Charges from +3 to −3 were calculated, in a supercell of 72 atoms whose images lie 9.7 Å apart. There, at one mean-value k-point, away from Γ, VASP relaxed 34 defect structures with PBEsol, and then, with r²SCAN, the best at each charge that the defect held. A relaxation stops, often at its first step in the second functional, once it is predicted to gain under 4 meV more in the first or 8 meV in the second, and that gain is counted. One that runs out of steps may have up to 50 meV left. The size correction (after Kumagai and Oba) uses a static permittivity of 7.9 to 11.8 by axis.", "Where Fe has a partly filled d or f shell, its levels are less sure, since r²SCAN misplaces such a shell.", "Only the nearest neighbours are listed, so longer bonds may be left out.", "The remaining notes are on the crystal's structure and ground state.", "r²SCAN puts Cu's and Ag's filled d levels too high, so such a compound's gap is typically 0.8 to 1.5 eV too narrow, and can close."], "caution": "Some of these results are doubtful; see the notes after them.", "structure": {"cell": {"a": 3.243, "c": 12.524}, "sites": [["Ag", "2d", "1/3", "2/3", 0.246], ["Sc", "1a", 0, 0, 0], ["In", "1b", 0, 0, 0.5], ["O", "2d", "1/3", "2/3", 0.0805], ["O", "2d", "1/3", "2/3", 0.4126]], "relaxed_in": "r²SCAN", "starting_structure": "a calculated one from the Open Quantum Materials Database"}, "values": {"stable_charges": null, "transition_levels": null, "formation_energy_with_fermi_level_at_valence_band_top_eV": null, "formation_energy_with_fermi_level_in_mid_gap_eV": null}, "ground_state": {"method": "r²SCAN", "program": "our DFT code", "energy_above_hull_meV_per_atom": 3, "magnetic_order": "none"}, "notes_on_the_results": {"notes": ["The band edges are HSE06's, by our DFT code, 2.2 eV apart. Aligned by the mean electrostatic potential, HSE06's valence-band top lies 0.64 eV below r²SCAN's, and its conduction-band bottom 0.29 eV above r²SCAN's, whose gap is 1.26 eV with the supercell's settings. Unless it is said below, a deep level stays put while those edges move, so its depth changes by that edge's shift.", "The defect's levels aren't settled, since at a charge of +3 a run didn't finish or didn't settle.", "The study goes on without counting those runs of the defect, so none of the numbers below is settled. That leaves no calculated state at a charge of +3, though one there may be stable. It may lie far lower, so any formation energy below may be far too high, and any charge beyond those that were calculated is a guess. As the Fermi level rises through the gap, the defect's charge goes from +1 to 0. (+1/0) lies 0.55 eV above the valence-band top and 1.63 eV below the conduction-band bottom.", "At a charge of 0, with five unpaired electrons and 85% of the atoms' spin on one Fe, it has 6 O at 2.08 Å, where Sc had 6 O at 2.13 Å. At a charge of +1, with four unpaired electrons and 86% of the atoms' spin on one Fe, it has 6 O at 1.93 to 2.13 Å, where Sc had 6 O at 2.13 Å.", "Formation energy, not settled: 0.43 eV with the Fermi level in mid-gap (−0.11 eV at the valence-band top and 0.43 eV at the conduction-band bottom), with chemical potentials, counted from the elements at 0 K, of −3.19 eV for Fe and −8.61 eV for Sc, in equilibrium with elemental Ag, solid AgInO₂ from the Materials Project, solid AgScO₂ from the Materials Project, solid Fe₂O₃ from the Materials Project and solid In₂O₃ from the Materials Project. By these energies the crystal can't form from O₂ at 1000 K and 1 bar (−1.10 eV for O), so, of the growths that its competing phases allow, the one that needs the least of that gas is taken, whether or not it is the best. Where the energy is below zero, the defect would form until it had moved the Fermi level. These energies put the crystal 3 meV per atom above its competing phases of other formulas, which is within the functional's error, so it is taken as level with them, which narrows the chemical potentials' range or fixes them.", "At a charge of +1 the defect can capture an electron from the conduction-band bottom, which frees 1.63 eV. Its luminescence isn't settled, since its levels aren't, so these numbers are only for information. The atoms then move, by 2.0 amu^½ Å in mass-weighted distance, and give 0.52 eV to phonons, so the emission peaks at 1.11 eV. Of that relaxation, 0.16 eV is the correction for the cell's size, mostly for the ions' polarisation beyond it. The motion and its forces are only those within the cell. By the forces that set off that motion, the phonons' mean energy is 59 meV, and so the Huang–Rhys factor is 8.8. That makes the band 0.41 eV wide at half its height in the cold, and 0.46 eV at 300 K. The two states' parabolas cross 0.59 eV up, which is the classical barrier to capture without light. Any error in HSE06's gap passes into these energies."]}, "run_times": {"this_property": ["Our DFT code, r²SCAN single point (8 atoms, 98 k-points): 7 s on 4 vCPUs (Intel Xeon).", "Our DFT code, HSE06 single point with band energies (8 atoms, 225 k-points, bands at 2 k-points): 63 s on 16 vCPUs (AMD EPYC).", "Our DFT code, r²SCAN single point with band energies (8 atoms, 225 k-points, bands at 4 k-points): 7 s on 4 vCPUs (Intel Xeon).", "Our DFT code, r²SCAN DFPT Γ-point phonons, permittivity and Born charges with their ground state (8 atoms, 225 k-points, further k-points of its own for the field's response): 25 s on 16 vCPUs (AMD EPYC).", "pydefect, finite-size charge corrections, 39 runs: 2 to 3 s each on 4 vCPUs, summing to 89 s.", "Its runs, timed or not, include those on the perfect crystal, and any on an element, but not those behind its hull of competing phases."]}}